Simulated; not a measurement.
{"formula": "InSiTe3", "space_group": "C2/m", "property": "orbital make-up of the electronic states", "method": {"name": "r²SCAN+rVV10, with Löwdin's projections of the states", "program": "our DFT code", "known_error": "In our tests on 61 crystals, our DFT code and VASP agreed within 0.05 eV on a centre and 1 point on a share nine times in ten, but another choice of orbitals often changes a share by 10 to 60% of itself, and typically moves a centre by 0.1 eV, or by 0.3 for an early metal's d and 0.7 for a metal's p."}, "notes": ["Our DFT code projects the states on free atoms' orbitals, made orthogonal by Löwdin's method, and our own script averages over energy, so counts and shares are approximate.", "A shell's centre is the mean energy of the middle 80% of its filled states, over all its element's atoms, and its marks are the means around their 10% and 90% points. Its count includes its share of the bonds, so a formally empty shell has one too.", "Energies are from the valence-band top, and states are counted down to −17 eV. A shell may have gaps between its marks, so its centre is a mean and needn't be a level. Weight in a distant band can pull a mark far out, and the centre too.", "The shares of the highest filled and the lowest empty state are means over any states that are degenerate with them. Those within 0.3 eV can differ, since a flatter band nearby can outweigh that state.", "The rest of the states lies in shells that aren't named, such as most elements' outer s, or in no orbital, as between the atoms.", "These states are calculated without spin–orbit coupling, which would split In 5p and Te 5p.", "The remaining notes are on the crystal's structure and ground state.", "Without spin–orbit coupling, a narrow gap in r²SCAN+rVV10 of a compound of Sb, Te, Hg or Tl can be too wide as well as too narrow.", "With spin–orbit coupling a gap in r²SCAN+rVV10 is usually too narrow, so it needn't be nearer the real one than the gap without."], "values": {"filled_shells": {"In 5s": {"electrons_per_atom": 1.1, "centre_eV": -5.54, "lower_mark_eV": -10.1, "upper_mark_eV": -3.0}, "In 5p": {"electrons_per_atom": 1.8, "centre_eV": null, "lower_mark_eV": null, "upper_mark_eV": -1.3}, "Si 3p": {"electrons_per_atom": 2.6, "centre_eV": null, "lower_mark_eV": null, "upper_mark_eV": -1.6}, "Te 5s": {"electrons_per_atom": 1.8, "centre_eV": -10.63, "lower_mark_eV": -12.1, "upper_mark_eV": -5.3}, "Te 5p": {"electrons_per_atom": 4.2, "centre_eV": -2.2, "lower_mark_eV": -5.2, "upper_mark_eV": -0.5}}, "shares_within_0.3_eV_of_the_valence_band_top_percent": {"Te 5p": 95, "Si 3p": 1, "In 5p": 1, "the rest": 2}, "shares_within_0.3_eV_of_the_conduction_band_bottom_percent": {"Te 5p": 47, "In 5s": 38, "Si 3p": 5, "In 5p": 2, "Te 5s": 2, "the rest": 6}, "shares_of_the_highest_filled_state_percent": {"Te 5p": 98, "the rest": 1}, "shares_of_the_lowest_empty_state_percent": {"Te 5p": 43, "In 5s": 41, "Si 3p": 5, "In 5p": 3, "Te 5s": 2, "the rest": 6}}, "structure": {"cell": {"a": 7.067, "b": 12.245, "c": 7.675, "beta": 107.58}, "sites": [["In", "4g", 0, 0.1669, 0], ["Si", "4i", 0.4477, 0, 0.8418], ["Te", "4i", 0.2461, 0, 0.2591], ["Te", "8j", 0.2449, 0.1696, 0.7413]], "relaxed_in": "r²SCAN+rVV10", "starting_structure": "a calculated one from the Alexandria database"}, "ground_state": {"method": "r²SCAN+rVV10", "program": "our DFT code", "energy_above_hull_meV_per_atom": 0, "magnetic_order": "none"}, "notes_on_the_results": {"notes": ["Part of In 5p lies far down, among the s bands, which pull its lower mark down to −11.5 eV, and can pull its centre too, which comes out at −4.54 eV, so neither is given as a value.", "Part of Si 3p lies far down, among the s bands, which pull its lower mark down to −11.0 eV, and can pull its centre too, which comes out at −4.51 eV, so neither is given as a value."]}, "run_times": {"this_property": ["Our DFT code, r²SCAN+rVV10 single point with density of states (10 atoms, 100 k-points, 800-point k-mesh for the density of states): 32 s on 16 vCPUs (AMD EPYC)."]}}